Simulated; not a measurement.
{"formula": "MoFe5", "space_group": "F-43m", "property": "Bader charges", "method": {"name": "r²SCAN, with Bader's analysis of the density", "program": "our DFT code", "known_error": "In our tests on over 100 crystals, our DFT code's and VASP's mean charges of an element differed by 0.01 e in the median, and by about 0.3 e at most, in perchlorates, where our DFT code's match a calculation with all the electrons."}, "notes": ["Sites are numbered by element in the order of the structure's list, and are given only where an element's atoms differ by 0.05 e or more.", "A Bader charge is not an oxidation state: in a salt it's usually smaller, and in an alloy it also counts how the atoms share the space.", "Our own script averages the atoms' charges, and gives any maximum of the density on a bond between two like atoms of a non-metal or metalloid to those atoms.", "Electrons between the atoms, as in an electride, count as an atom's unless the density has a maximum there.", "The remaining notes are on the crystal's structure and ground state.", "r²SCAN puts the magnetic metals Cr, Fe and Co too low in energy beside many of their compounds, so one that has been made can seem unstable, most of all where that element is among its competing phases.", "r²SCAN can give a metal moments that are too large, or that the real one lacks, and can choose the wrong order."], "structure": {"cell": {"a": 6.693}, "sites": [["Mo", "4a", 0, 0, 0], ["Fe", "4c", 0.25, 0.25, 0.25], ["Fe", "16e", 0.6249, 0.6249, 0.6249]], "relaxed_in": "r²SCAN", "starting_structure": "a calculated one from the Alexandria database"}, "values": {"mean_charges_e": {"Mo": 0.44, "Fe": -0.09}, "charges_of_unlike_sites_e": {"Fe1": 0.26, "Fe2": -0.18}, "mean_basin_volumes_Å3": {"Mo": 15.6, "Fe": 11.9}}, "ground_state": {"method": "r²SCAN", "program": "our DFT code", "energy_above_hull_meV_per_atom": 173, "magnetic_order": "ferrimagnetic"}, "run_times": {"this_property": ["Our DFT code, r²SCAN single point with Bader charges (6 atoms, 11×11×11 k-mesh, spin-polarised): 84 s on 4 vCPUs (Intel Xeon)."]}}